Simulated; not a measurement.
{"formula": "SrMnGa2Ge", "space_group": "P4/mmm", "property": "Bader charges", "method": {"name": "r²SCAN, with Bader's analysis of the density", "program": "our DFT code", "known_error": "In our tests on over 100 crystals, our DFT code's and VASP's mean charges of an element differed by 0.01 e in the median, and by about 0.3 e at most, in perchlorates, where our DFT code's match a calculation with all the electrons."}, "notes": ["A Bader charge is not an oxidation state: in a salt it's usually smaller, and in an alloy it also counts how the atoms share the space.", "Our own script averages the atoms' charges, and gives any maximum of the density on a bond between two like atoms of a non-metal or metalloid to those atoms.", "Electrons between the atoms, as in an electride, count as an atom's unless the density has a maximum there.", "The remaining notes are on the crystal's structure and ground state.", "r²SCAN can give a metal moments that are too large, or that the real one lacks, and can choose the wrong order."], "values": {"mean_charges_e": {"Sr": 1.34, "Mn": 0.07, "Ga": -0.32, "Ge": -0.77}, "mean_basin_volumes_Å3": {"Sr": 19.6, "Mn": 13.3, "Ga": 22.9, "Ge": 26.5}}, "structure": {"cell": {"a": 4.728, "c": 4.701}, "sites": [["Sr", "1a", 0, 0, 0], ["Mn", "1d", 0.5, 0.5, 0.5], ["Ga", "2e", 0, 0.5, 0.5], ["Ge", "1c", 0.5, 0.5, 0]], "relaxed_in": "r²SCAN", "starting_structure": "a calculated one from the Alexandria database"}, "ground_state": {"method": "r²SCAN", "program": "our DFT code", "energy_above_hull_meV_per_atom": 197, "magnetic_order": "antiferromagnetic"}, "run_times": {"this_property": ["Our DFT code, r²SCAN single point with Bader charges (10 atoms, 432 k-points, spin-polarised): 29 s on 16 vCPUs (Intel Xeon)."]}}